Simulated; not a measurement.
{"formula": "Rb4MnBr6", "space_group": "R-3c", "property": "altermagnetism and spin splitting", "method": {"name": "r²SCAN+U+rVV10 (U = 1.7 eV on Mn)", "program": "dft", "known_error": "Its classing of a given order agreed with a second analysis for all 137 antiferromagnets in our tests, and r²SCAN overstated the largest splitting by 40% in the one metal that we set against photoemission (Yang et al., arXiv:2405.12575)."}, "notes": ["These values belong to the calculated collinear order, which may well not be the real one, and another order would have others.", "A mean splitting is over a k-mesh with points where symmetry allows no splitting, which in our tests made it typically 5% too low, and can hide most of a small one.", "The remaining notes are on the crystal's structure and ground state.", "In our tests on five chlorides and bromides, the gap in r²SCAN with a U was up to 1.5 eV too narrow.", "r²SCAN+U+rVV10 can choose the wrong magnetic order, or give one to a crystal that really has none."], "caution": "Some of these results are doubtful; see the notes after them.", "structure": {"cell": {"a": 12.842, "c": 16.158}, "sites": [["Rb", "6a", 0, 0, 0.25], ["Rb", "18e", 0.3738, 0, 0.25], ["Mn", "6b", 0, 0, 0], ["Br", "36f", 0.028, 0.1865, 0.4024]], "relaxed_in": "r²SCAN+U+rVV10 (U = 1.7 eV on Mn)", "starting_structure": "a calculated one from the Materials Cloud three-dimensional crystals database, as copied in the data set Massive Atomic Diversity"}, "values": {"is_altermagnet": true, "largest_spin_moment_within_a_sphere_μB": 4.59, "wave_type": "g", "mean_splitting_in_the_top_1_eV_of_filled_states_eV": 0.003, "mean_splitting_in_the_bottom_1_eV_of_empty_states_eV": 0.004, "largest_splitting_in_those_filled_states_eV": 0.027, "is_clearly_below_other_sorts_of_order": false, "best_other_order_less_best_altermagnet_meV_per_magnetic_atom": 0.0}, "ground_state": {"method": "r²SCAN+U+rVV10", "program": "dft", "energy_above_hull_meV_per_atom": 0, "magnetic_order": "antiferromagnetic", "kind_of_order_is_decided_in_this_method": false}, "notes_on_the_results": {"notes": ["In the calculated order, spins are opposed in all of the Mn–Mn pairs at 7.89 Å and in all at 8.08 Å. The real crystal's pattern can be another.", "It is an altermagnet, of g-wave type. No translation or inversion takes one spin's atoms to the other's, but a twofold rotation does. So the two spins' bands are split, with a sign that changes across four surfaces through Γ. Of the orders that were searched, the best that isn't an altermagnet lies within 0.5 meV per Mn of it, which is too close to rank. That compares the best order of each sort on the structure and k-points of the search's rougher runs, and so leaves out what each gains by relaxing. An order that alternates from cell to cell is no altermagnet. For each of the 3 distinct ways to double the cell, the one that is most like this order was also run, with no atom moved from this order's own relaxed structure. The lowest of those, which alternates across the (001) planes, lies within 0.5 meV per Mn of it, which is too close to rank. The energy that is given for the best other order counts the lowest of the doubled cells too.", "The splittings leave out spin–orbit coupling, and are between each band and the same band of the other spin at its k-point. The largest splitting found in the top 1 eV of the filled states is 0.027 eV, between −0.97 and −0.95 eV from the valence top, at a point near k = (0.25, 0.25, 0.3). Bands are paired in order of energy, which understates a splitting where they cross. Here k is in the reciprocal axes of the conventional cell.", "The remaining notes are on the crystal's structure and ground state.", "The magnetic order is undecided, since the lowest states are too close to rank with confidence. The spins lie 7.9 Å or more apart and hardly couple, so they would be paramagnetic at all but the lowest temperatures.", "The gap depends on the order: in r²SCAN+U+rVV10 and on the same k-points, another state, with a net moment of 5.0 μB per formula unit, has a gap that is 0.18 eV narrower."]}, "run_times": {"this_property": ["r²SCAN+U+rVV10 single point, 4 runs (spin-polarised): from 12 s (22 atoms, 32 k-points) to 34 s (44 atoms, 16 k-points) on 16 vCPUs (AMD EPYC), summing to 99 s."]}}